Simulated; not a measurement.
{"fragment": "F", "formula": "F", "covered_by": "Si*, 16 in the cell, or 15.9 a nm²", "face": "Rh(111)", "about": "Part of a network of reactions for the thermal atomic layer deposition of Rh on itself. The slab was cut from the crystal at rev-vdW-DF2's lattice (a = 3.811 Å), and is 6.6 Å thick, with its lowest 50% of atoms held. In rev-vdW-DF2's tests of this slab with Cl, CO and an adatom, a finer k-mesh than the energies' moved an energy of adsorption by up to 0.01 eV (0.6%), a wider cell (where the site was the same) by 0.04 eV (2.1%), and more held layers by 0.06 eV (3.0%), where the percentages are of those energies' mean size. The clean slab has no moment in rev-vdW-DF2, but r²SCAN+rVV10 has a magnetic state that is 3 meV an atom lower, which isn't used.", "method": "Plane-wave PAW DFT in our DFT code. rev-vdW-DF2 made the structures and vibrations, from starts that learned potentials proposed, and r²SCAN+rVV10, optB88-vdW and RPBE are single points on those structures. optB88-vdW is close kin to rev-vdW-DF2, so their agreement shows little. RPBE has no dispersion, so it binds large fragments too weakly, to the slab and to each other. A star marks what is adsorbed. Energies are electronic, with no zero-point energy unless they say so. PET-MAD ran with D3 dispersion. The slab is Rh64, with its lowest 32 atoms held, in a cell of 1.01 nm² by 22.5 Å, with a dipole correction. Its k-mesh is 2×2 shifted for structures and 3×3 shifted for energies, which are extrapolated from a Gaussian smearing of 0.2 eV. Each energy had a search for lower electronic states. rev-vdW-DF2's also tested for a magnet, and the other methods have spin only where it found one. In a bond or a structure the slab's atoms are marked (s) and the layer's (l), and z is from the slab's highest atom under the layer alone. Atoms count as bonded within 1.22 times the sum of their covalent radii plus 0.1 Å, and hollows of different stacking aren't told apart. Wavenumbers are with the slab held still, so by the reduced mass the stretch of a bond to one of its atoms is too low, by up to about half where that atom is much the lighter. The layer is held still too, so the stretch of a heavy atom's bond to one of its light atoms can be several times too low. The layer serves as the surface. Its atoms stay near their places in the lowest arrangement found in which all touch the slab, and none of the slab's moves by over about 1.8 Å. Each energy is taken against that layer alone. Whatever the equation names is added to the whole layer. Whether such a layer would form, or last at a process's temperature, isn't tested here.", "the_layer_alone_in_rev-vdW-DF2": {"copies_by_their_bonds": {"Si to 3 Rh": 16}, "contacts_of_bonding_length_between_copies": {"Si–Si": 48}}, "known_errors": ["Against 9 binding energies of H, O and small molecules on Ru, Rh and Ir, derived from measurements, the mean absolute error was 0.33 eV (29% of the mean size) in rev-vdW-DF2, 0.49 (43%) in r²SCAN+rVV10, 0.33 (29%) in optB88-vdW and 0.29 (25%) in RPBE. In rev-vdW-DF2, all of them were too strong. RPBE's error is mostly that of NH₃ and two alkanes, which it binds too weakly or not at all. In rev-vdW-DF2, 7 differences between them of over 0.2 eV (0.61 on average) were 25% off, and 100% had the right sign. So rev-vdW-DF2 missed our pass mark (0.2 eV and 25%, with differences under 50% off and 85% right in sign). Trends between faces are barely tested. No measured case had a halogen, a precursor or a large ligand, or was on Mo or a compound.", "That check is of clean faces. Among spectators only two values were checked, water's binding among O on Ru and CO's barrier to burning among O on Rh (with 0.44 of a layer, against the measured 0.5), and the mean absolute error was 0.18 eV (20% of the mean size) in rev-vdW-DF2, 0.33 (37%) in r²SCAN+rVV10, 0.18 (21%) in optB88-vdW and 0.27 (30%) in RPBE. These are too few for a pass.", "A lower arrangement may exist. A fragment that is no step's reactant has seldom had such a start.", "Of 161 random states and tops on covered faces, a search twice as long from another seed found one lower by over 0.1 eV for 29 (18%), by 1.12 eV at most, and only a higher one for 25. It found one for 1 of the 2 that had none.", "In 14 random cases with no spin in the narrower cells, VASP's r²SCAN+rVV10 gave the saddles' heights over their two ends within 0.008 eV of this program's on average (1.0% of their mean size), and 0.04 eV at worst."], "search": "The learned potential PET-MAD relaxed 32 starts. Another learned potential relaxed the lowest again, with more starts. DFT relaxed 1 of the proposed structures.", "reaction": "F(g) → F*", "its_energy_eV": {"covered": {"rev-vdW-DF2": -4.71, "r²SCAN+rVV10": -4.72, "optB88-vdW": -4.69, "RPBE": -4.21, "range": "0.51 eV, 11% of their mean size (0.03 eV without RPBE)", "signs": "agree"}, "clean": {"rev-vdW-DF2": -3.77, "r²SCAN+rVV10": -3.75, "optB88-vdW": -3.74, "RPBE": -3.23}}, "rise_from_the_clean_face_eV": {"rev-vdW-DF2": -0.94, "r²SCAN+rVV10": -0.97, "optB88-vdW": -0.95, "RPBE": -0.99, "range": "0.05 eV, 5% of their mean size (0.03 eV without RPBE)", "signs": "agree"}, "in_rev-vdW-DF2": {"bonded": "F to 1 Si", "bonded_on_the_clean_face": "F to 3 Rh", "bonds_to_the_slab_Å": {"F1–Si(l)": [1.62]}, "bader_charge_e": -0.87, "work_function_eV": {"the_layer_alone": 5.14, "with_it": 5.24}, "structure_Å": "F1 0.00 0.00 3.46; Si(l) -0.23 0.12 1.86"}, "run_times": ["a search for a fragment's layers with the learned potential PET-MAD (84 atoms): 1,274 s on 16 vCPUs (AMD EPYC).", "anneals by molecular dynamics, and relaxations with a learned potential, and not DFT (80 atoms): 94 s on one shared H100.", "relaxations with a learned potential, and not DFT, 2 runs (80 to 81 atoms): 3 to 5 s each on one shared H100.", "rev-vdW-DF2 relaxation of a slab in our DFT code, 5 runs (80 to 81 atoms): 31 to 125 s each on 16 vCPUs (AMD EPYC).", "rev-vdW-DF2 single point on a slab in our DFT code, with a search for lower electronic states, 3 runs (80 to 81 atoms): 41 to 258 s each on 16 vCPUs (AMD EPYC, Intel Xeon).", "a search for a fragment's poses with the learned potential PET-MAD (81 atoms): 53 s on 16 vCPUs (AMD EPYC).", "r²SCAN+rVV10 single point on a slab in our DFT code, with a search for lower electronic states, 2 runs (80 to 81 atoms): 134 to 135 s each on 16 vCPUs (AMD EPYC).", "optB88-vdW single point on a slab in our DFT code, with a search for lower electronic states, 2 runs (80 to 81 atoms): 42 to 87 s each on 16 vCPUs (AMD EPYC).", "RPBE single point on a slab in our DFT code, with a search for lower electronic states, 2 runs (80 to 81 atoms): 29 to 37 s each on 16 vCPUs (AMD EPYC).", "rev-vdW-DF2 force constants of an adsorbate by finite differences in our DFT code (81 atoms): 151 s on 16 vCPUs (Intel Xeon)."]}